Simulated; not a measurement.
{"formula": "AgIn2AsS2", "space_group": "I-4m2", "property": "point defect", "of": {"defect": "S on As's site"}, "method": {"name": "HSE06 supercell at one k-point, with the atoms held where r²SCAN+rVV10 left them after a search in PBEsol, and corrected for its size", "program": "VASP 6.6.1, with our DFT code for the band gap and the permittivities, and pydefect 0.10.1 for the correction"}, "notes": ["Charges from +1 to −1 were calculated, in a supercell of 54 atoms whose images lie 12.5 Å apart. There, at one mean-value k-point, away from Γ, VASP relaxed eight defect structures with PBEsol, and then, with r²SCAN+rVV10, the best at each charge that the defect held. A relaxation stops, often at its first step in the second functional, once it is predicted to gain under 4 meV more in the first or 8 meV in the second, and that gain is counted. One that runs out of steps may have up to 50 meV left. The size correction (after Kumagai and Oba) uses a static permittivity of 9.9 to 12.2 by axis, from our DFT code's perturbation theory with r²SCAN. That functional gives this crystal a direct gap of only 0.28 eV, so the permittivity is a rough one, from a coarse k-mesh that avoids the points of high symmetry.", "A shallow level's depth isn't the hybrid's own, since the model takes its mass and permittivity from the study in r²SCAN.", "The remaining notes are on the crystal's structure and ground state.", "r²SCAN+rVV10 puts Cu's and Ag's filled d levels too high, so such a compound's gap is typically 0.6 to 1.1 eV too narrow, and can close."], "caution": "Some of these results are doubtful; see the notes after them.", "structure": {"cell": {"a": 4.153, "c": 17.762}, "sites": [["Ag", "2a", 0, 0, 0], ["In", "4e", 0, 0, 0.3378], ["As", "2c", 0, 0.5, 0.25], ["S", "4f", 0, 0.5, 0.5826]], "relaxed_in": "r²SCAN+rVV10", "starting_structure": "a calculated one, made by putting other elements into a structure from the Materials Project or the Crystallography Open Database and relaxing it with the learned potential PET-OMat"}, "values": {"host_band_gap_eV": 0.8, "stable_charges": [1, 0], "transition_levels": [{"charges": "+1/0", "above_valence_band_eV": 0.8, "below_conduction_band_eV": 0.0, "kind": "shallow donor"}]}, "ground_state": {"method": "r²SCAN+rVV10", "program": "our DFT code", "energy_above_hull_meV_per_atom": 54, "magnetic_order": "none"}, "notes_on_the_results": {"notes": ["VASP then ran HSE06 on two of the defect's structures and on the perfect cell, with the atoms held. Those are the states that were stable in r²SCAN or might become so, and the hybrid hasn't tested any other charge. The valence-band top is the perfect cell's highest level, moved by r²SCAN's step from its k-point to the true top, and the gap of 0.8 eV is HSE06's by our DFT code.", "As the Fermi level rises through the gap, the defect's charge goes from +1 to 0. (+1/0) is shallow: no deeper state of its electron was found, and a hydrogen-like model with a calculated band mass of 0.093 free-electron masses binds it by under 0.01 eV. No negative state was found to be stable in the gap.", "Counting from the valence-band top, the study from r²SCAN+rVV10's energies, in the same gap, has (+1/0) shallow, under 0.01 eV from the conduction-band bottom by a hydrogen-like model.", "At a charge of +1, it has 4 In at 2.63 Å, where As had 4 In at 2.60 Å.", "At a charge of −1 the extra electrons spread widely from each of the search's usual starting structures that settled in PBEsol, whose conduction band lies too low. So two distorted starting structures were relaxed again at a k-point where that band lies 0.72 eV higher. The lowest structure that kept those electrons localised was relaxed in r²SCAN+rVV10 at the usual k-point, and kept them there too.", "With so narrow a gap in r²SCAN the bands are far from parabolic, so the band mass is rough, and so is a shallow level's depth. Only the nearest neighbours are listed, so longer bonds may be left out."], "on_the_method": {"known_error": "This sort of defect wasn't checked systematically, but donors' levels deeper than 0.1 eV were 0.3 eV from measured ones on average, and anion vacancies' 0.5 eV."}}, "run_times": {"this_property": ["Our DFT code, r²SCAN single point, 2 runs (6 atoms): 6 s (64 k-points) and 10 s (243 k-points) on 4 vCPUs (Intel Xeon).", "Our DFT code, r²SCAN single point with band energies, 3 runs (6 atoms, 144 k-points): from 9 s (bands at 3 k-points) to 32 s (bands at 87 k-points) on 4 vCPUs, summing to 57 s.", "Our DFT code, HSE06 single point, 2 runs (6 atoms, 147 k-points): 35 to 60 s each on 16 vCPUs (AMD EPYC).", "Our DFT code, HSE06 single point with band energies (6 atoms, 147 k-points, bands at 3 k-points): 84 s on 16 vCPUs (AMD EPYC).", "Our DFT code, r²SCAN single point with band energies (6 atoms, 147 k-points, bands at 4 k-points): 7 s on 4 vCPUs (AMD EPYC).", "Our DFT code, r²SCAN DFPT permittivity and Born charges with their ground state (6 atoms, 64 k-points): 3.4 min on 4 vCPUs (AMD EPYC).", "Our DFT code, r²SCAN DFPT Γ-point phonons with their ground state (6 atoms, 64 k-points): 12 min on 4 vCPUs (AMD EPYC).", "pydefect, finite-size charge corrections, 10 runs: 2 to 3 s each on 4 vCPUs (AMD EPYC), summing to 21 s.", "Its runs, timed or not, include those on the perfect crystal, and the semilocal search for the defect's structures."]}}